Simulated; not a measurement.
{"series": "the step the O vacancy + H₂ → 2 H on its cations, at the O vacancy of amorphous SiO₂ in a stack of amorphous SiO₂ on amorphous InGaZnO₄, by its depth at interface 1, amorphous InGaZnO₄ under amorphous SiO₂", "what_changes": "its depth, and with it the local bonds and strain, which differ from site to site", "about": "These values are gathered from the members' own records, and the series may have further members that aren't given here. A pair of members is compared in the methods that have both. The methods disagree on it if two put it in opposite orders, each by more than any stated margin, and it's otherwise too close to tell if one is within that margin. Signs are counted likewise. A percentage is null where the mean size is within the margin. Agreement between methods doesn't show that they're right.", "quantities": [{"quantity": "the barrier from the start, in eV", "methods_and_checks": ["Plane-wave PAW DFT, with waves that fade out about a cutoff of 510 eV and end at 561, the one k-point (¼, ¼, ¼) and 0.01 eV of Gaussian smearing. A learned potential proposed each route, and r²SCAN and HSE06 each relaxed its ends and its elastic band, unless a member's note says otherwise. The other hybrids are single points on HSE06's path, and the other functionals on r²SCAN's. Each member has its own lowest route, so the partner atoms can differ, as well as what the series changes. A route has a start and an end. Each is this route's own local minimum, with the reactants or the products side by side, and their lowest form can lie well under it. A site alone was relaxed once from the clean stack's structure, with no search for lower forms. Against 10 measured activation energies of H₂'s reaction with dangling bonds and of the H's loss, with zero-point terms, HSE06 was 0.35 eV off on average (16% of their size). That missed our marks, but beat predicting no change between like cases. The others' mean misses were: HISS 0.36 eV (17%), r²SCAN 0.39 eV (18%). At the Si and Ge of a channel, its barriers counted from H₂ in the gas were on average 0.33 eV too low (21%), and its energies to free an H atom 0.48 eV too high (18%). Some of the measured barriers count from H₂ dissolved in the oxide, which could move that first error by 0.1 eV (6%) either way. Those are all in Si, SiGe, SiC or SiO₂, and no other material's, passivant's or step's energy was checked."], "members": [{"member": "at a depth of 0.3 Å (O207, which was bonded to one In, one Si and one Zn)", "note": "In HSE06 and r²SCAN an atom over 5 Å away moves by over 0.4 Å between the ends, so the energies may include a change in the stack itself. The two paths differ in whether Zn60–O62 changes, so some of the functionals' spread may come from that.", "HSE06": 1.23, "HISS": 1.32, "r²SCAN": 1.29, "r²SCAN+rVV10": 1.34, "RPBE": 1.19}, {"member": "at a depth of 1.6 Å (O105, which was bonded to two Si and one Zn)", "note": "In HSE06 and r²SCAN the step between the relaxed ends differs from its name, as Si149–Si174 also breaks. In HSE06 and r²SCAN an atom over 5 Å away moves by over 0.4 Å between the ends, so the energies may include a change in the stack itself. The two paths differ in whether In30–O202 changes, so some of the functionals' spread may come from that.", "HSE06": 1.84, "HISS": 1.92, "r²SCAN": 1.68, "r²SCAN+rVV10": 1.63, "RPBE": 2.09}], "agreement": {"margin": 0.05, "all methods": {"on_each_member's_sign": {"agree": 2, "disagree": 0}, "on_each_pair's_order": {"agree": 1, "disagree": 0}}, "HISS against HSE06": {"on_each_member's_sign": {"agree": 2, "disagree": 0}, "on_each_pair's_order": {"agree": 1, "disagree": 0}, "mean_difference": 0.085, "mean_absolute_difference_as_percent_of_the_mean_size": 5.5, "mean_absolute_difference_in_changes_between_members_as_percent_of_their_mean_size": 1.6}, "r²SCAN against HSE06": {"on_each_member's_sign": {"agree": 2, "disagree": 0}, "on_each_pair's_order": {"agree": 1, "disagree": 0}, "mean_difference": -0.05, "mean_absolute_difference_as_percent_of_the_mean_size": 7.2, "mean_absolute_difference_in_changes_between_members_as_percent_of_their_mean_size": 36.1}, "r²SCAN+rVV10 against HSE06": {"on_each_member's_sign": {"agree": 2, "disagree": 0}, "on_each_pair's_order": {"agree": 1, "disagree": 0}, "mean_difference": -0.05, "mean_absolute_difference_as_percent_of_the_mean_size": 10.4, "mean_absolute_difference_in_changes_between_members_as_percent_of_their_mean_size": 52.5}, "RPBE against HSE06": {"on_each_member's_sign": {"agree": 2, "disagree": 0}, "on_each_pair's_order": {"agree": 1, "disagree": 0}, "mean_difference": 0.105, "mean_absolute_difference_as_percent_of_the_mean_size": 9.4, "mean_absolute_difference_in_changes_between_members_as_percent_of_their_mean_size": 47.5}}}, {"quantity": "the reverse barrier, in eV", "methods_and_checks": ["Plane-wave PAW DFT, with waves that fade out about a cutoff of 510 eV and end at 561, the one k-point (¼, ¼, ¼) and 0.01 eV of Gaussian smearing. A learned potential proposed each route, and r²SCAN and HSE06 each relaxed its ends and its elastic band, unless a member's note says otherwise. The other hybrids are single points on HSE06's path, and the other functionals on r²SCAN's. Each member has its own lowest route, so the partner atoms can differ, as well as what the series changes. A route has a start and an end. Each is this route's own local minimum, with the reactants or the products side by side, and their lowest form can lie well under it. A site alone was relaxed once from the clean stack's structure, with no search for lower forms. Against 10 measured activation energies of H₂'s reaction with dangling bonds and of the H's loss, with zero-point terms, HSE06 was 0.35 eV off on average (16% of their size). That missed our marks, but beat predicting no change between like cases. The others' mean misses were: HISS 0.36 eV (17%), r²SCAN 0.39 eV (18%). At the Si and Ge of a channel, its barriers counted from H₂ in the gas were on average 0.33 eV too low (21%), and its energies to free an H atom 0.48 eV too high (18%). Some of the measured barriers count from H₂ dissolved in the oxide, which could move that first error by 0.1 eV (6%) either way. Those are all in Si, SiGe, SiC or SiO₂, and no other material's, passivant's or step's energy was checked."], "members": [{"member": "at a depth of 0.3 Å (O207, which was bonded to one In, one Si and one Zn)", "note": "In HSE06 and r²SCAN an atom over 5 Å away moves by over 0.4 Å between the ends, so the energies may include a change in the stack itself. The two paths differ in whether Zn60–O62 changes, so some of the functionals' spread may come from that.", "HSE06": 2.28, "HISS": 2.59, "r²SCAN": 2.19, "r²SCAN+rVV10": 2.21, "RPBE": 1.71}, {"member": "at a depth of 1.6 Å (O105, which was bonded to two Si and one Zn)", "note": "In HSE06 and r²SCAN the step between the relaxed ends differs from its name, as Si149–Si174 also breaks. In HSE06 and r²SCAN an atom over 5 Å away moves by over 0.4 Å between the ends, so the energies may include a change in the stack itself. The two paths differ in whether In30–O202 changes, so some of the functionals' spread may come from that.", "HSE06": 2.2, "HISS": 2.56, "r²SCAN": 2.08, "r²SCAN+rVV10": 2.05, "RPBE": 1.71}], "agreement": {"margin": 0.05, "all methods": {"on_each_member's_sign": {"agree": 2, "disagree": 0}, "on_each_pair's_order": {"agree": 0, "disagree": 0, "too_close_to_tell": 1}}, "HISS against HSE06": {"on_each_member's_sign": {"agree": 2, "disagree": 0}, "on_each_pair's_order": {"agree": 0, "disagree": 0, "too_close_to_tell": 1}, "mean_difference": 0.335, "mean_absolute_difference_as_percent_of_the_mean_size": 15.0, "mean_absolute_difference_in_changes_between_members_as_percent_of_their_mean_size": 62.5}, "r²SCAN against HSE06": {"on_each_member's_sign": {"agree": 2, "disagree": 0}, "on_each_pair's_order": {"agree": 1, "disagree": 0}, "mean_difference": -0.105, "mean_absolute_difference_as_percent_of_the_mean_size": 4.7, "mean_absolute_difference_in_changes_between_members_as_percent_of_their_mean_size": 37.5}, "r²SCAN+rVV10 against HSE06": {"on_each_member's_sign": {"agree": 2, "disagree": 0}, "on_each_pair's_order": {"agree": 1, "disagree": 0}, "mean_difference": -0.11, "mean_absolute_difference_as_percent_of_the_mean_size": 4.9, "mean_absolute_difference_in_changes_between_members_as_percent_of_their_mean_size": 100.0}, "RPBE against HSE06": {"on_each_member's_sign": {"agree": 2, "disagree": 0}, "on_each_pair's_order": {"agree": 0, "disagree": 0, "too_close_to_tell": 1}, "mean_difference": -0.53, "mean_absolute_difference_as_percent_of_the_mean_size": 23.7, "mean_absolute_difference_in_changes_between_members_as_percent_of_their_mean_size": 100.0}}}, {"quantity": "the reaction energy, in eV", "methods_and_checks": ["Plane-wave PAW DFT, with waves that fade out about a cutoff of 510 eV and end at 561, the one k-point (¼, ¼, ¼) and 0.01 eV of Gaussian smearing. A learned potential proposed each route, and r²SCAN and HSE06 each relaxed its ends and its elastic band, unless a member's note says otherwise. The other hybrids are single points on HSE06's path, and the other functionals on r²SCAN's. Each member has its own lowest route, so the partner atoms can differ, as well as what the series changes. A route has a start and an end. Each is this route's own local minimum, with the reactants or the products side by side, and their lowest form can lie well under it. A site alone was relaxed once from the clean stack's structure, with no search for lower forms. Against 10 measured activation energies of H₂'s reaction with dangling bonds and of the H's loss, with zero-point terms, HSE06 was 0.35 eV off on average (16% of their size). That missed our marks, but beat predicting no change between like cases. The others' mean misses were: HISS 0.36 eV (17%), r²SCAN 0.39 eV (18%). At the Si and Ge of a channel, its barriers counted from H₂ in the gas were on average 0.33 eV too low (21%), and its energies to free an H atom 0.48 eV too high (18%). Some of the measured barriers count from H₂ dissolved in the oxide, which could move that first error by 0.1 eV (6%) either way. Those are all in Si, SiGe, SiC or SiO₂, and no other material's, passivant's or step's energy was checked."], "members": [{"member": "at a depth of 0.3 Å (O207, which was bonded to one In, one Si and one Zn)", "note": "In HSE06 and r²SCAN an atom over 5 Å away moves by over 0.4 Å between the ends, so the energies may include a change in the stack itself. The two paths differ in whether Zn60–O62 changes, so some of the functionals' spread may come from that.", "HSE06": -1.05, "HISS": -1.27, "r²SCAN": -0.9, "r²SCAN+rVV10": -0.87, "RPBE": -0.52}, {"member": "at a depth of 1.6 Å (O105, which was bonded to two Si and one Zn)", "note": "In HSE06 and r²SCAN the step between the relaxed ends differs from its name, as Si149–Si174 also breaks. In HSE06 and r²SCAN an atom over 5 Å away moves by over 0.4 Å between the ends, so the energies may include a change in the stack itself. The two paths differ in whether In30–O202 changes, so some of the functionals' spread may come from that.", "HSE06": -0.36, "HISS": -0.64, "r²SCAN": -0.4, "r²SCAN+rVV10": -0.42, "RPBE": 0.38}], "agreement": {"margin": 0.05, "all methods": {"on_each_member's_sign": {"agree": 1, "disagree": 1}, "on_each_pair's_order": {"agree": 1, "disagree": 0}}, "HISS against HSE06": {"on_each_member's_sign": {"agree": 2, "disagree": 0}, "on_each_pair's_order": {"agree": 1, "disagree": 0}, "mean_difference": -0.25, "mean_absolute_difference_as_percent_of_the_mean_size": 35.5, "mean_absolute_difference_in_changes_between_members_as_percent_of_their_mean_size": 8.7}, "r²SCAN against HSE06": {"on_each_member's_sign": {"agree": 2, "disagree": 0}, "on_each_pair's_order": {"agree": 1, "disagree": 0}, "mean_difference": 0.055, "mean_absolute_difference_as_percent_of_the_mean_size": 13.5, "mean_absolute_difference_in_changes_between_members_as_percent_of_their_mean_size": 27.5}, "r²SCAN+rVV10 against HSE06": {"on_each_member's_sign": {"agree": 2, "disagree": 0}, "on_each_pair's_order": {"agree": 1, "disagree": 0}, "mean_difference": 0.06, "mean_absolute_difference_as_percent_of_the_mean_size": 17.0, "mean_absolute_difference_in_changes_between_members_as_percent_of_their_mean_size": 34.8}, "RPBE against HSE06": {"on_each_member's_sign": {"agree": 1, "disagree": 1}, "on_each_pair's_order": {"agree": 1, "disagree": 0}, "mean_difference": 0.635, "mean_absolute_difference_as_percent_of_the_mean_size": 90.1, "mean_absolute_difference_in_changes_between_members_as_percent_of_their_mean_size": 30.4}}}, {"quantity": "the top's height over the separated reactants, with the site neutral, any molecule in the gas and any carrier at the band edge of amorphous InGaZnO₄, in eV", "methods_and_checks": ["Plane-wave PAW DFT, with waves that fade out about a cutoff of 510 eV and end at 561, the one k-point (¼, ¼, ¼) and 0.01 eV of Gaussian smearing. A learned potential proposed each route, and r²SCAN and HSE06 each relaxed its ends and its elastic band, unless a member's note says otherwise. The other hybrids are single points on HSE06's path, and the other functionals on r²SCAN's. Each member has its own lowest route, so the partner atoms can differ, as well as what the series changes. A route has a start and an end. Each is this route's own local minimum, with the reactants or the products side by side, and their lowest form can lie well under it. A site alone was relaxed once from the clean stack's structure, with no search for lower forms. Against 10 measured activation energies of H₂'s reaction with dangling bonds and of the H's loss, with zero-point terms, HSE06 was 0.35 eV off on average (16% of their size). That missed our marks, but beat predicting no change between like cases. The others' mean misses were: HISS 0.36 eV (17%), r²SCAN 0.39 eV (18%). At the Si and Ge of a channel, its barriers counted from H₂ in the gas were on average 0.33 eV too low (21%), and its energies to free an H atom 0.48 eV too high (18%). Some of the measured barriers count from H₂ dissolved in the oxide, which could move that first error by 0.1 eV (6%) either way. Those are all in Si, SiGe, SiC or SiO₂, and no other material's, passivant's or step's energy was checked."], "members": [{"member": "at a depth of 0.3 Å (O207, which was bonded to one In, one Si and one Zn)", "note": "In HSE06 and r²SCAN an atom over 5 Å away moves by over 0.4 Å between the ends, so the energies may include a change in the stack itself. The two paths differ in whether Zn60–O62 changes, so some of the functionals' spread may come from that.", "HSE06": 1.75, "HISS": 1.77, "r²SCAN": 1.67, "r²SCAN+rVV10": 1.58, "RPBE": 2.13}, {"member": "at a depth of 1.6 Å (O105, which was bonded to two Si and one Zn)", "note": "In HSE06 and r²SCAN the step between the relaxed ends differs from its name, as Si149–Si174 also breaks. In HSE06 and r²SCAN an atom over 5 Å away moves by over 0.4 Å between the ends, so the energies may include a change in the stack itself. The two paths differ in whether In30–O202 changes, so some of the functionals' spread may come from that.", "HSE06": 1.85, "HISS": 1.91, "r²SCAN": 1.65, "r²SCAN+rVV10": 1.5, "RPBE": 2.21}], "agreement": {"margin": 0.05, "all methods": {"on_each_member's_sign": {"agree": 2, "disagree": 0}, "on_each_pair's_order": {"agree": 0, "disagree": 1}}, "HISS against HSE06": {"on_each_member's_sign": {"agree": 2, "disagree": 0}, "on_each_pair's_order": {"agree": 1, "disagree": 0}, "mean_difference": 0.04, "mean_absolute_difference_as_percent_of_the_mean_size": 2.2, "mean_absolute_difference_in_changes_between_members_as_percent_of_their_mean_size": 40.0}, "r²SCAN against HSE06": {"on_each_member's_sign": {"agree": 2, "disagree": 0}, "on_each_pair's_order": {"agree": 0, "disagree": 0, "too_close_to_tell": 1}, "mean_difference": -0.14, "mean_absolute_difference_as_percent_of_the_mean_size": 7.8, "mean_absolute_difference_in_changes_between_members_as_percent_of_their_mean_size": 120.0}, "r²SCAN+rVV10 against HSE06": {"on_each_member's_sign": {"agree": 2, "disagree": 0}, "on_each_pair's_order": {"agree": 0, "disagree": 1}, "mean_difference": -0.26, "mean_absolute_difference_as_percent_of_the_mean_size": 14.4, "mean_absolute_difference_in_changes_between_members_as_percent_of_their_mean_size": 180.0}, "RPBE against HSE06": {"on_each_member's_sign": {"agree": 2, "disagree": 0}, "on_each_pair's_order": {"agree": 1, "disagree": 0}, "mean_difference": 0.37, "mean_absolute_difference_as_percent_of_the_mean_size": 20.6, "mean_absolute_difference_in_changes_between_members_as_percent_of_their_mean_size": 20.0}}}]}